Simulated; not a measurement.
{"formula": "Ta2Nb3Ru2", "space_group": "C2/m", "property": "orbital make-up of the electronic states", "method": {"name": "r²SCAN, with Löwdin's projections of the states", "program": "our DFT code", "known_error": "In our tests on 61 crystals, our DFT code and VASP agreed within 0.05 eV on a centre and 1 point on a share nine times in ten, but another choice of orbitals often changes a share by 10 to 60% of itself, and typically moves a centre by 0.1 eV, or by 0.3 for an early metal's d and 0.7 for a metal's p."}, "notes": ["Our DFT code projects the states on free atoms' orbitals, made orthogonal by Löwdin's method, and our own script averages over energy, so counts and shares are approximate.", "A shell's centre is the mean energy of the middle 80% of its filled states, over all its element's atoms, and its marks are the means around their 10% and 90% points. Its count includes its share of the bonds, so a formally empty shell has one too.", "Energies are from the Fermi level, and states are counted down to −12 eV, or −17 for Ta 5d and Nb 4d. A shell may have gaps between its marks, so its centre is a mean and needn't be a level. Weight in a distant band can pull a mark far out, and the centre too.", "Densities of states are of both spins, and are converged to about 5%, except beside narrow peaks and in dips. Those at the Fermi level are averaged over about 0.1 eV, so beside a steep edge they take in its tail.", "The rest of the states lies in shells that aren't named, such as most elements' outer s, or in no orbital, as between the atoms. Most metals' empty p shells aren't projected on, so their neighbours' counts and shares take in part of that weight.", "These states are calculated without spin–orbit coupling, which would split Ta 5d."], "structure": {"cell": {"a": 10.247, "b": 3.189, "c": 7.211, "beta": 98.84}, "sites": [["Ta", "4i", 0.1375, 0, 0.4296], ["Nb", "2a", 0, 0, 0], ["Nb", "4i", 0.2846, 0, 0.8557], ["Ru", "4i", 0.4289, 0, 0.2905]], "relaxed_in": "r²SCAN", "starting_structure": "a calculated one from the Alexandria database"}, "values": {"filled_shells": {"Ta 5d": {"electrons_per_atom": 3.8, "centre_eV": -2.8, "lower_mark_eV": -4.8, "upper_mark_eV": -0.8}, "Nb 4d": {"electrons_per_atom": 4.2, "centre_eV": -2.38, "lower_mark_eV": -4.4, "upper_mark_eV": -0.6}, "Ru 4d": {"electrons_per_atom": 7.2, "centre_eV": -3.25, "lower_mark_eV": -4.7, "upper_mark_eV": -1.6}}, "states_at_the_fermi_level_per_eV_per_atom": 0.51, "mean_states_per_eV_per_atom_in_ranges_from_the_fermi_level": {"−1.5 to 0 eV": 0.75, "−0.3 to 0 eV": 0.53, "0 to 0.3 eV": 0.58, "0 to 1.5 eV": 1.02}, "shares_at_the_fermi_level_percent": {"Nb 4d": 44, "Ru 4d": 21, "Ta 5d": 20, "the rest": 15}, "states_at_the_fermi_level_per_eV_per_atom_of_its_element": {"Ta 5d": 0.36, "Nb 4d": 0.52, "Ru 4d": 0.37}}, "ground_state": {"method": "r²SCAN", "program": "our DFT code", "energy_above_hull_meV_per_atom": 25, "magnetic_order": "none"}, "notes_on_the_results": {"notes": ["Within 1.5 eV of the Fermi level the density of states, per eV and atom and averaged over about 0.1 eV, is highest (1.41) at +1.40 eV. Within 1.5 eV of the Fermi level it is lowest (0.50) at −0.05 eV."]}, "run_times": {"this_property": ["Our DFT code, r²SCAN single point with density of states (7 atoms, 720 k-points, 4,356-point k-mesh for the density of states): 46 s on 16 vCPUs (AMD EPYC)."]}}